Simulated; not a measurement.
{"formula": "ZnSnAs2", "space_group": "I-42d", "property": "dielectric response", "method": {"name": "r²SCAN perturbation theory for the field, and r²SCAN+rVV10 finite displacements for the vibrations, at 0 K", "program": "dft", "known_error": "In our tests against measurements, in r²SCAN, electronic permittivities were typically 5% off (81 crystals)."}, "notes": ["The remaining notes are on the crystal's structure and ground state.", "The ground state's two gaps alone don't show whether spin–orbit coupling has inverted the bands."], "caution": "Some of these results are doubtful; see the notes after them.", "structure": {"cell": {"a": 5.84, "c": 11.715}, "sites": [["Zn", "4a", 0, 0, 0], ["Sn", "4b", 0, 0, 0.5], ["As", "8d", 0.2262, 0.25, 0.125]], "relaxed_in": "r²SCAN+rVV10", "starting_structure": "a measured one from the Crystallography Open Database"}, "values": {"static_permittivity": null, "electronic_permittivity": null, "ionic_permittivity": null, "refractive_index": null, "principal_refractive_indices": null, "birefringence": null, "reflectance_below_the_gap": null, "electronic_polarisability_Å3_per_formula_unit": null, "static_permittivity_tensor": null, "electronic_permittivity_tensor": null, "born_charges_e": null, "infrared_active_frequencies_cm-1": null, "permittivity_that_each_adds": null, "other_optical_frequencies_cm-1": null, "highest_polar_longitudinal_frequency_cm-1": null}, "ground_state": {"method": "r²SCAN+rVV10", "program": "dft", "energy_above_hull_meV_per_atom": 0, "magnetic_order": "none"}, "notes_on_the_results": {"notes": ["The numbers that follow are only as calculated, and are too unsure to count as results. The response to a field didn't converge with the k-points. The DFT code puts the error of ε∞ at 3.9.", "Electronic permittivity ε∞, with the ions held: 13.70 in the plane of a and b and 13.75 along c, with a mean of 13.72. Well below the gap and above the vibrations, the mean gives a refractive index of 3.704, and the birefringence is 0.007, with the higher index for a field along c.", "Born charges in e, as means over directions: Zn +1.86, Sn +2.36, As −2.11 (principal values −2.34, −2.03 and −1.95).", "Static permittivity, with the ions free and the cell held: 15.7 in the plane of a and b and 16.0 along c, with a mean of 15.8. Of the 2.08 that the ions add to the mean permittivity, 1.23 comes from the vibration at 232 cm⁻¹ (kinetic energy 56% As, 30% Sn and 14% Zn), 0.51 from that at 231 cm⁻¹ (62% As and 32% Sn) and 0.18 from that at 241 cm⁻¹ (62% As and 37% Zn). The polar vibrations' mean frequency, weighted by what each adds and taken over inverse squares, is 232 cm⁻¹. That leaves out those under 226 cm⁻¹, which together add only 0.09.", "Optical vibrations at Γ, without the longitudinal shift, in cm⁻¹: 63* (×2), 81*, 86, 91* (×2), 167* (×2), 186, 187, 193, 205, 226* (×2), 227* (×2), 231*, 232* (×2), 237, 241*. Those marked * are infrared-active. The lowest optical vibration's kinetic energy is 37% As, 33% Sn and 30% Zn, and the highest one's 62% As and 37% Zn. With the field that a long polar wave brings, the highest frequency in any direction is 252 cm⁻¹, and that vibration's kinetic energy is 53% As and 38% Zn.", "Spin–orbit coupling may invert the bands, and these values, which leave it out, could then be far off.", "The remaining notes are on the crystal's structure and ground state.", "In r²SCAN+rVV10, a gap as narrow as this crystal's is often half the real one, or less."]}, "run_times": {"this_property": ["r²SCAN+rVV10 finite-difference Γ-point phonons with their ground state (8 atoms, 200 k-points): 3.3 min on 16 vCPUs (Intel Xeon).", "r²SCAN DFPT permittivity and Born charges with their ground state, 2 runs (8 atoms): 29 min (200 k-points, 7,488-point k-mesh for the field's response in a reduced basis) and 57 min (800 k-points, 13,600-point k-mesh for the field's response in a reduced basis) on 32 vCPUs (AMD EPYC).", "Together these used 47 vCPU-hours."]}}